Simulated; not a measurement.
{"formula": "CaCu3Al2", "space_group": "Cmcm", "property": "electric field gradients and quadrupole couplings", "method": {"name": "r²SCAN", "program": "dft", "known_error": "In our tests on 74 crystals, 83 quadrupole couplings of various elements lay typically 10% from the measured ones, and within 25% four times in five, though small ones can be far off."}, "notes": ["The gradients are for atoms at rest. Vzz is the tensor's principal value of largest size. A coupling is the size of eQVzz/h, for the isotope's tabulated quadrupole moment Q (Stone, IAEA, INDC(NDS)-0833, 2021). A site's number counts its element's sites in the structure's order."], "caution": "Some of these results are doubtful; see the notes after them.", "values": {"sites": {"Ca": {"Vzz_1e21_V_per_m2": 1.36, "asymmetry": 0.93, "isotope": "43Ca", "quadrupole_coupling_size_MHz": 1.34, "highest_NQR_line_MHz": 0.261}, "Cu1": {"Vzz_1e21_V_per_m2": -2.78, "asymmetry": 0.69, "Vzz_axis": "along a", "isotope": "63Cu", "quadrupole_coupling_size_MHz": 14.8, "highest_NQR_line_MHz": 7.95}, "Cu2": {"Vzz_1e21_V_per_m2": 3.07, "asymmetry": 0.75, "Vzz_axis": "at 63° to its shortest bond (to Cu)", "isotope": "63Cu", "quadrupole_coupling_size_MHz": 16.3, "highest_NQR_line_MHz": 8.9}, "Al": {"Vzz_1e21_V_per_m2": 1.01, "asymmetry": 0.72, "isotope": "27Al", "quadrupole_coupling_size_MHz": 3.57, "highest_NQR_line_MHz": 0.99}}}, "structure": {"cell": {"a": 9.731, "b": 8.12, "c": 5.16}, "sites": [["Ca", "4c", 0, 0.1894, 0.25], ["Cu", "4c", 0, 0.5685, 0.25], ["Cu", "8g", 0.1918, 0.7673, 0.25], ["Al", "8e", 0.2856, 0, 0]], "relaxed_in": "r²SCAN", "starting_structure": "a calculated one from the Alexandria database"}, "ground_state": {"method": "r²SCAN", "program": "dft", "energy_above_hull_meV_per_atom": 37, "magnetic_order": "none"}, "notes_on_the_results": {"notes": ["By Löwdin's projections, Cu1's d orbitals hold 9.75 electrons, and dxy + dx²−y² − (dxz + dyz)/2 − dz² is +0.05, with z along the axis of Vzz; Cu2's d orbitals hold 9.74 electrons, and dxy + dx²−y² − (dxz + dyz)/2 − dz² is −0.06, with z along the axis of Vzz. These counts move charge from anions to cations, so they compare only between sites with like neighbours, and to about 0.03 electron. A positive imbalance makes Vzz more positive, but uneven p orbitals, which aren't counted, often outweigh it.", "At Ca and Al, a coarser mesh of k-points may change the gradient by up to a quarter, or by 0.04 × 10²¹ V/m² where it is small.", "Where the asymmetry is near 1, Vzz's sign and axis say little.", "The remaining notes are on the crystal's structure and ground state.", "Another structure of this formula, one built by analogy with a form of CeCu₃Al₂, in space group Cmmm, lies 24 meV per atom below the crystal."]}, "run_times": {"this_property": ["r²SCAN single point with electric field gradients, 2 runs (12 atoms): 16 s (448 k-points) and 30 s (896 k-points) on 16 vCPUs (Intel Xeon).", "r²SCAN single point (12 atoms, 448 k-points): 21 s on 16 vCPUs (Intel Xeon).", "Together these used 18 vCPU-minutes."]}}